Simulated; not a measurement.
{"formula": "RbNaCeF6", "space_group": "P-31c", "property": "band gap", "method": {"name": "HSE06, without phonons or spin–orbit coupling, but for the values that name the coupling", "program": "dft", "known_error": "In our three tests on gaps that end in an empty f level, HSE06 without spin–orbit coupling lay 0 to 1.1 eV above the measured optical gap."}, "notes": ["HSE06's band edges were sought on its k-mesh, at points where the ground state's bands lie at or near their edges, and where its own levels pointed to a narrower gap. So a place that symmetry doesn't fix is usually taken from those bands, and is only rough.", "The change that spin–orbit coupling makes to the gap is from HSE06 made self-consistent with it.", "Coordinates of k are in the reciprocal axes of the conventional cell."], "values": {"band_gap_eV": 5.52, "gap_type": "direct", "valence_top_at": "near k = (0.34, 0.32, 0.11)", "conduction_bottom_at": "near k = (0.34, 0.32, 0.11)", "least_direct_gap_eV": 5.52, "band_gap_with_spin_orbit_eV": 5.37, "least_direct_gap_with_spin_orbit_eV": 5.37}, "structure": {"cell": {"a": 6.037, "c": 11.594}, "sites": [["Rb", "2b", 0, 0, 0], ["Na", "2c", "1/3", "2/3", 0.25], ["Ce", "2d", "2/3", "1/3", 0.25], ["F", "12i", 0.0169, 0.3807, 0.6493]], "relaxed_in": "r²SCAN", "starting_structure": "a calculated one from the Alexandria database"}, "ground_state": {"method": "r²SCAN", "program": "dft", "energy_above_hull_meV_per_atom": 65, "band_gap_eV": 3.55, "magnetic_order": "none"}, "notes_on_the_results": {"notes": ["The conduction bands are as low at Γ, to within 0.01 eV."]}, "run_times": {"this_property": ["HSE06 single point with band energies, 2 runs (18 atoms, bands at 3 k-points): 51 s (12 k-points) and 54 s (18 k-points) on 16 vCPUs (Intel Xeon).", "r²SCAN+SOC single point with band energies (18 atoms, 32 k-points, with a search for the band edges over many further k-points): 10 s on 16 vCPUs (AMD EPYC).", "HSE06+SOC single point with band energies (18 atoms, 12 k-points, bands at 2 k-points): 2.1 min on 32 vCPUs (AMD EPYC).", "Together these used 97 vCPU-minutes."]}}